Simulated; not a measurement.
{"formula": "In2CrVO6", "space_group": "R3", "property": "refractive index and optical absorption", "method": {"name": "r²SCAN+U by independent particles, moved to HSE06's gap, without excitons, local fields, phonons or spin–orbit coupling", "program": "dft", "known_error": "We have no test on magnets, and in our tests on 54 other crystals with direct gaps over 1.2 eV, it missed the refractive index measured below the gap by 3% on average."}, "notes": ["In a magnet one shift for all transitions is crude, and those within an ion's own shell, which colour many such crystals, are missing.", "Spin–orbit coupling, which is left out, may change the gap and this spectrum.", "The onsets share the error of HSE06's gap. In our tests on 44 magnetic insulators of 3d metals, HSE06 missed the measured gap, mostly an edge of absorption, by 0.7 eV on average, and was usually too wide.", "Coordinates of k are in the reciprocal axes of the conventional cell.", "The remaining notes are on the crystal's structure and ground state.", "In our tests on oxides, the gap in r²SCAN with a U missed measured ones by 0.5 eV on average, and was about as often too wide as too narrow.", "r²SCAN+U can choose the wrong magnetic order, or give one to a crystal that really has none."], "caution": "Some of these results are doubtful; see the notes after them.", "values": {"refractive_index_at_long_wavelengths": 2.14, "electronic_permittivity": 4.56, "refractive_index_at_589_nm": 2.21, "refractive_index_at_589_nm_by_polarisation": {"across c": 2.23, "along c": 2.18}, "birefringence_at_long_wavelengths": 0.048, "birefringence_at_589_nm": 0.054, "abbe_number": null, "onset_of_direct_absorption_at_1_per_μm_eV": 2.84, "onset_above_band_gap_eV": 0.3, "onset_of_direct_absorption_at_10_per_μm_eV": 3.88, "direct_absorption_at_589_nm_per_μm": 0, "efficiency_of_an_ideal_solar_cell_0.5_μm_thick_by_direct_absorption_percent": 4.8}, "structure": {"cell": {"a": 5.28, "c": 13.884}, "sites": [["In", "3a", 0, 0, 0], ["In", "3a", 0, 0, 0.499], ["Cr", "3a", 0, 0, 0.7122], ["V", "3a", 0, 0, 0.2145], ["O", "9b", 0.0534, 0.7042, 0.7842], ["O", "9b", 0.0547, 0.3533, 0.2852]], "relaxed_in": "r²SCAN+U (U = 1 eV on Cr and 1 eV on V)", "starting_structure": "a calculated one from the Alexandria database"}, "ground_state": {"method": "r²SCAN+U", "program": "dft", "energy_above_hull_meV_per_atom": 46, "magnetic_order": "ferromagnetic", "kind_of_order_is_decided_in_this_method": false}, "notes_on_the_results": {"notes": ["Every transition is moved up by 1.27 eV, which makes the least direct gap 2.78 eV, as in HSE06. The band gap in HSE06 is 2.54 eV, and without phonons nothing is absorbed between the two.", "The transition across r²SCAN+U's least direct gap, at a point near k = (0, 0, 1.26), is forbidden or nearly so: its Kane energy 2|p|²/m is under 0.01 eV. No transition at that point up to 3.0 eV higher has a mean Kane energy of 1 eV.", "The polarisations' onsets lie close together: their spread, from where one reaches 1 per μm to where all do, is 0.03 eV.", "Up to 10 eV, the mean ε₂, smoothed, has peaks of 0.66 at 3.0 eV, 2.0 at 4.1 eV and 6.3 at 7.3 eV.", "The mean index rises by 0.0754 from 656 to 486 nm, for an Abbe number of 16.1, which doesn't count, since with phonons the crystal would absorb some of that light across its indirect gap.", "Sunlight (AM1.5G) offers 5.7 mA/cm² above the band gap of 2.54 eV, of which a film 500 nm thick on a mirror, with no reflection at its front, absorbs 2.4 by direct transitions. With only the radiative loss of a perfect absorber with that gap, a film's efficiency would be 4.8%.", "The remaining notes are on the crystal's structure and ground state.", "The magnetic order is undecided, since the lowest states are too close to rank with confidence.", "The gap depends on the order: in r²SCAN+U and on the same k-points, another state, with opposed spins and no net moment, has a gap that is 0.05 eV wider."]}, "run_times": {"this_property": ["HSE06 single point with band energies (10 atoms, 4×4×4 k-mesh, bands at 3 k-points, spin-polarised): 45 s on 16 vCPUs (AMD EPYC).", "r²SCAN+U single point with independent-particle optics, 2 runs (10 atoms, 392 k-points, spin-polarised): 27 s (1 k-point for the optics, 25 empty bands) and 6.9 min (37 empty bands) on 16 vCPUs (AMD EPYC).", "Together these used 2.2 vCPU-hours."]}}